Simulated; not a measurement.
{"series": "Cl*, on the clean faces of conductors", "what_changes": "the face", "about": "These values are gathered from the members' own records, and the series may have further members that aren't given here. A pair of members is compared in the methods that have both. The methods disagree on it if two put it in opposite orders, each by more than any stated margin, and it's otherwise too close to tell if one is within that margin. Signs are counted likewise. A percentage is null where the mean size is within the margin. Agreement between methods doesn't show that they're right.", "quantities": [{"quantity": "the energy of Cl(g) → Cl*, in eV", "methods_and_checks": ["Plane-wave PAW DFT. rev-vdW-DF2 made the structures and vibrations, from starts that learned potentials proposed, and r²SCAN+rVV10, optB88-vdW and RPBE are single points on those structures. optB88-vdW is close kin to rev-vdW-DF2, so their agreement shows little, and RPBE has no dispersion, so it binds large fragments too weakly. A star marks what is adsorbed. Each fragment is alone in its cell on a clean face, where a film that grows is crowded and rough. Energies are electronic, with no zero-point energy unless they say so. Against 9 binding energies of H, O and small molecules on Ru, Rh and Ir, derived from measurements, the mean absolute error was 0.33 eV (29% of the mean size) in rev-vdW-DF2, 0.49 (43%) in r²SCAN+rVV10, 0.33 (29%) in optB88-vdW and 0.29 (25%) in RPBE. In rev-vdW-DF2, all of them were too strong. RPBE's error is mostly that of NH₃ and two alkanes, which it binds too weakly or not at all. In rev-vdW-DF2, 7 differences between them of over 0.2 eV (0.61 on average) were 25% off, and 100% had the right sign. So rev-vdW-DF2 missed our pass mark (0.2 eV and 25%, with differences under 50% off and 85% right in sign). Trends between faces are barely tested. No measured case had a halogen, a precursor or a large ligand, or was on Mo or a compound."], "members": [{"member": "Al₃Sc(111)", "rev-vdW-DF2": -4.02, "r²SCAN+rVV10": -4.07, "optB88-vdW": -4.02, "RPBE": -3.52}, {"member": "Al₃Ta(110)", "rev-vdW-DF2": -3.9, "r²SCAN+rVV10": -3.92, "optB88-vdW": -3.9, "RPBE": -3.54}, {"member": "Al₃Ti(110)", "rev-vdW-DF2": -3.7, "r²SCAN+rVV10": -3.74, "optB88-vdW": -3.7, "RPBE": -3.33}, {"member": "C49-TiSi₂(021)", "rev-vdW-DF2": -3.77, "r²SCAN+rVV10": -3.86, "optB88-vdW": -3.72, "RPBE": -3.24}, {"member": "C54-TiSi₂(111)", "rev-vdW-DF2": -3.3, "r²SCAN+rVV10": -3.32, "optB88-vdW": -3.25, "RPBE": -2.87}, {"member": "C54-TiSi₂(131)", "rev-vdW-DF2": -4.29, "r²SCAN+rVV10": -4.34, "optB88-vdW": -4.31, "RPBE": -3.87}, {"member": "Co(0001)", "rev-vdW-DF2": -3.79, "r²SCAN+rVV10": -4.02, "optB88-vdW": -3.73, "RPBE": -3.19}, {"member": "CoAl(110)", "rev-vdW-DF2": -3.82, "r²SCAN+rVV10": -3.99, "optB88-vdW": -3.75, "RPBE": -3.24}, {"member": "CoSi(100)", "rev-vdW-DF2": -3.45, "r²SCAN+rVV10": -3.55, "optB88-vdW": -3.41, "RPBE": -3.01}, {"member": "CoSi₂(110)", "rev-vdW-DF2": -3.38, "r²SCAN+rVV10": -3.52, "optB88-vdW": -3.34, "RPBE": -2.9}, {"member": "CoSi₂(111)", "rev-vdW-DF2": -3.22, "r²SCAN+rVV10": -3.37, "optB88-vdW": -3.16, "RPBE": -2.75}, {"member": "CsCl-type RuSi(110)", "rev-vdW-DF2": -3.04, "r²SCAN+rVV10": -3.07, "optB88-vdW": -2.99, "RPBE": -2.52}, {"member": "Cu(111)", "rev-vdW-DF2": -3.38, "r²SCAN+rVV10": -3.66, "optB88-vdW": -3.34, "RPBE": -2.82}, {"member": "D0₂₃-ZrAl₃(110)", "rev-vdW-DF2": -4.11, "r²SCAN+rVV10": -4.18, "optB88-vdW": -4.09, "RPBE": -3.73}, {"member": "HfN(100)", "rev-vdW-DF2": -4.76, "r²SCAN+rVV10": -5.07, "optB88-vdW": -4.83, "RPBE": -4.47}, {"member": "HfSi(210)", "rev-vdW-DF2": -4.04, "r²SCAN+rVV10": -4.1, "optB88-vdW": -4.06, "RPBE": -3.65}, {"member": "Ir(111)", "rev-vdW-DF2": -3.22, "r²SCAN+rVV10": -3.4, "optB88-vdW": -3.12, "RPBE": -2.56}, {"member": "IrAl(110)", "rev-vdW-DF2": -3.3, "r²SCAN+rVV10": -3.38, "optB88-vdW": -3.26, "RPBE": -2.78}, {"member": "IrSi(011)", "rev-vdW-DF2": -3.65, "r²SCAN+rVV10": -3.8, "optB88-vdW": -3.61, "RPBE": -3.3}, {"member": "MnP-type RhSi(011)", "rev-vdW-DF2": -3.63, "r²SCAN+rVV10": -3.73, "optB88-vdW": -3.63, "RPBE": -3.3}, {"member": "Mo(110)", "rev-vdW-DF2": -4.42, "r²SCAN+rVV10": -4.57, "optB88-vdW": -4.37, "RPBE": -3.83}, {"member": "Mo(111)", "rev-vdW-DF2": -4.4, "r²SCAN+rVV10": -4.6, "optB88-vdW": -4.38, "RPBE": -3.9}, {"member": "Mo(321)", "rev-vdW-DF2": -4.7, "r²SCAN+rVV10": -4.9, "optB88-vdW": -4.68, "RPBE": -4.27}, {"member": "Mo₃Si(110)", "rev-vdW-DF2": -3.34, "r²SCAN+rVV10": -3.35, "optB88-vdW": -3.31, "RPBE": -2.87}, {"member": "Mo₅Si₃(110)", "rev-vdW-DF2": -3.89, "r²SCAN+rVV10": -3.95, "optB88-vdW": -3.87, "RPBE": -3.35}, {"member": "NbSi₂(10-12)", "rev-vdW-DF2": -3.73, "r²SCAN+rVV10": -3.81, "optB88-vdW": -3.67, "RPBE": -3.22}, {"member": "Ni(111)", "rev-vdW-DF2": -3.66, "r²SCAN+rVV10": -3.95, "optB88-vdW": -3.6, "RPBE": -3.05}, {"member": "NiAl(100)", "rev-vdW-DF2": -4.32, "r²SCAN+rVV10": -4.45, "optB88-vdW": -4.31, "RPBE": -3.88}, {"member": "NiAl(110)", "rev-vdW-DF2": -3.32, "r²SCAN+rVV10": -3.45, "optB88-vdW": -3.29, "RPBE": -2.77}, {"member": "NiSi(010)", "rev-vdW-DF2": -3.61, "r²SCAN+rVV10": -3.77, "optB88-vdW": -3.59, "RPBE": -3.18}, {"member": "NiSi(111)", "rev-vdW-DF2": -3.84, "r²SCAN+rVV10": -3.98, "optB88-vdW": -3.82, "RPBE": -3.45}, {"member": "NiSi₂(111)", "rev-vdW-DF2": -3.57, "r²SCAN+rVV10": -3.67, "optB88-vdW": -3.57, "RPBE": -3.21}, {"member": "Ni₂Al₃(10-11)", "rev-vdW-DF2": -4.35, "r²SCAN+rVV10": -4.45, "optB88-vdW": -4.35, "RPBE": -3.99}, {"member": "PtSi(011)", "rev-vdW-DF2": -3.82, "r²SCAN+rVV10": -4.0, "optB88-vdW": -3.79, "RPBE": -3.49}, {"member": "Rh(100)", "rev-vdW-DF2": -3.83, "r²SCAN+rVV10": -4.08, "optB88-vdW": -3.75, "RPBE": -3.16}, {"member": "Rh(111)", "rev-vdW-DF2": -3.6, "r²SCAN+rVV10": -3.81, "optB88-vdW": -3.52, "RPBE": -2.95}, {"member": "Rh(211)", "rev-vdW-DF2": -3.88, "r²SCAN+rVV10": -4.05, "optB88-vdW": -3.84, "RPBE": -3.4}, {"member": "RhAl(110)", "rev-vdW-DF2": -3.55, "r²SCAN+rVV10": -3.69, "optB88-vdW": -3.5, "RPBE": -3.0}, {"member": "Ru(0001)", "rev-vdW-DF2": -4.03, "r²SCAN+rVV10": -4.2, "optB88-vdW": -3.94, "RPBE": -3.39}, {"member": "RuAl(100)", "rev-vdW-DF2": -4.21, "r²SCAN+rVV10": -4.2, "optB88-vdW": -4.24, "RPBE": -3.91}, {"member": "RuAl(110)", "rev-vdW-DF2": -3.7, "r²SCAN+rVV10": -3.81, "optB88-vdW": -3.64, "RPBE": -3.13}, {"member": "ScSi(010)", "rev-vdW-DF2": -4.83, "r²SCAN+rVV10": -4.96, "optB88-vdW": -4.87, "RPBE": -4.47}, {"member": "TaSi₂(10-12)", "rev-vdW-DF2": -3.62, "r²SCAN+rVV10": -3.72, "optB88-vdW": -3.57, "RPBE": -3.11}, {"member": "TiN(100)", "rev-vdW-DF2": -3.96, "r²SCAN+rVV10": -4.2, "optB88-vdW": -4.01, "RPBE": -3.62}, {"member": "TiSi(210)", "rev-vdW-DF2": -3.74, "r²SCAN+rVV10": -3.76, "optB88-vdW": -3.76, "RPBE": -3.31}, {"member": "Ti₅Si₃(0001)", "note": "It has no spin in r²SCAN+rVV10, which would make the slab a stronger magnet. Its energy includes rev-vdW-DF2's change with spin less the clean slab's, of -0.03 eV. It had the program's warning on its electronic state: unconfirmed state.", "rev-vdW-DF2": -5.11, "r²SCAN+rVV10": -5.22, "optB88-vdW": -5.05, "RPBE": -4.45}, {"member": "W(110)", "rev-vdW-DF2": -4.26, "r²SCAN+rVV10": -4.44, "optB88-vdW": -4.19, "RPBE": -3.68}, {"member": "ZrSi₂(021)", "rev-vdW-DF2": -3.95, "r²SCAN+rVV10": -4.04, "optB88-vdW": -3.9, "RPBE": -3.43}, {"member": "hexagonal MoSi₂(10-11)", "rev-vdW-DF2": -3.6, "r²SCAN+rVV10": -3.73, "optB88-vdW": -3.58, "RPBE": -3.03}, {"member": "tetragonal MoSi₂(110)", "rev-vdW-DF2": -3.73, "r²SCAN+rVV10": -3.75, "optB88-vdW": -3.72, "RPBE": -3.26}, {"member": "tetragonal MoSi₂(112)", "rev-vdW-DF2": -3.78, "r²SCAN+rVV10": -3.88, "optB88-vdW": -3.77, "RPBE": -3.45}, {"member": "tetragonal WSi₂(112)", "rev-vdW-DF2": -3.82, "r²SCAN+rVV10": -3.93, "optB88-vdW": -3.8, "RPBE": -3.49}, {"member": "β-Mo₂N(001)", "rev-vdW-DF2": -4.24, "r²SCAN+rVV10": -4.39, "optB88-vdW": -4.22, "RPBE": -3.66}, {"member": "γ-TiAl(110)", "rev-vdW-DF2": -3.61, "r²SCAN+rVV10": -3.62, "optB88-vdW": -3.61, "RPBE": -3.24}, {"member": "δ-Ni₂Si(100)", "rev-vdW-DF2": -3.56, "r²SCAN+rVV10": -3.69, "optB88-vdW": -3.51, "RPBE": -3.08}, {"member": "ε-TaN(10-11)", "rev-vdW-DF2": -4.77, "r²SCAN+rVV10": -4.95, "optB88-vdW": -4.78, "RPBE": -4.26}, {"member": "η₂-CuAl(001)", "rev-vdW-DF2": -4.06, "r²SCAN+rVV10": -4.11, "optB88-vdW": -4.1, "RPBE": -3.71}, {"member": "θ-CuAl₂(001)", "rev-vdW-DF2": -3.9, "r²SCAN+rVV10": -3.91, "optB88-vdW": -3.94, "RPBE": -3.58}, {"member": "θ-CuAl₂(101)", "rev-vdW-DF2": -3.82, "r²SCAN+rVV10": -3.99, "optB88-vdW": -3.81, "RPBE": -3.43}], "agreement": {"margin": 0.05, "all methods but RPBE": {"on_each_member's_sign": {"agree": 59, "disagree": 0}, "on_each_pair's_order": {"agree": 1438, "disagree": 46, "too_close_to_tell": 227}}, "all methods": {"on_each_member's_sign": {"agree": 59, "disagree": 0}, "on_each_pair's_order": {"agree": 1358, "disagree": 123, "too_close_to_tell": 230}}, "r²SCAN+rVV10 against rev-vdW-DF2": {"on_each_member's_sign": {"agree": 59, "disagree": 0}, "on_each_pair's_order": {"agree": 1469, "disagree": 28, "too_close_to_tell": 214}, "mean_difference": -0.122, "mean_absolute_difference_as_percent_of_the_mean_size": 3.2, "mean_absolute_difference_in_changes_between_members_as_percent_of_their_mean_size": 17.8}, "optB88-vdW against rev-vdW-DF2": {"on_each_member's_sign": {"agree": 59, "disagree": 0}, "on_each_pair's_order": {"agree": 1541, "disagree": 1, "too_close_to_tell": 169}, "mean_difference": 0.0247, "mean_absolute_difference_as_percent_of_the_mean_size": 0.9, "mean_absolute_difference_in_changes_between_members_as_percent_of_their_mean_size": 8.6}, "RPBE against rev-vdW-DF2": {"on_each_member's_sign": {"agree": 59, "disagree": 0}, "on_each_pair's_order": {"agree": 1451, "disagree": 46, "too_close_to_tell": 214}, "mean_difference": 0.469, "mean_absolute_difference_as_percent_of_the_mean_size": 12.1, "mean_absolute_difference_in_changes_between_members_as_percent_of_their_mean_size": 25.3}}}]}